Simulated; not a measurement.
{"formula": "WRuZn", "space_group": "P4/nmm", "property": "orbital make-up of the electronic states", "method": {"name": "r²SCAN, with Löwdin's projections of the states", "program": "our DFT code", "known_error": "In our tests on 61 crystals, our DFT code and VASP agreed within 0.05 eV on a centre and 1 point on a share nine times in ten, but another choice of orbitals often changes a share by 10 to 60% of itself, and typically moves a centre by 0.1 eV, or by 0.3 for an early metal's d and 0.7 for a metal's p."}, "notes": ["Our DFT code projects the states on free atoms' orbitals, made orthogonal by Löwdin's method, and our own script averages over energy, so counts and shares are approximate.", "A shell's centre is the mean energy of the middle 80% of its filled states, over all its element's atoms, and its marks are the means around their 10% and 90% points. Its count includes its share of the bonds, so a formally empty shell has one too.", "In our tests against measurement (in arXiv:1505.05245 and arXiv:2007.11150), r²SCAN put the d states of Zn and Cd 1.6 to 3.2 eV too high.", "Energies are from the Fermi level, and states are counted down to −12 eV, or −17 for W 5d and Zn 3d. A shell may have gaps between its marks, so its centre is a mean and needn't be a level. Weight in a distant band can pull a mark far out, and the centre too.", "Densities of states are of both spins, and are converged to about 5%, except beside narrow peaks and in dips. Those at the Fermi level are averaged over about 0.1 eV, so beside a steep edge they take in its tail.", "The rest of the states lies in shells that aren't named, such as most elements' outer s, or in no orbital, as between the atoms. Most metals' empty p shells aren't projected on, so their neighbours' counts and shares take in part of that weight.", "These states are calculated without spin–orbit coupling, which would split W 5d."], "values": {"filled_shells": {"W 5d": {"electrons_per_atom": 4.8, "centre_eV": -3.79, "lower_mark_eV": -5.9, "upper_mark_eV": -1.2}, "Ru 4d": {"electrons_per_atom": 7.5, "centre_eV": -3.19, "lower_mark_eV": -5.6, "upper_mark_eV": -1.1}, "Zn 3d": {"electrons_per_atom": 10.0, "centre_eV": -7.61, "lower_mark_eV": -8.2, "upper_mark_eV": -6.9}}, "states_at_the_fermi_level_per_eV_per_atom": 0.27, "mean_states_per_eV_per_atom_in_ranges_from_the_fermi_level": {"−1.5 to 0 eV": 0.51, "−0.3 to 0 eV": 0.29, "0 to 0.3 eV": 0.23, "0 to 1.5 eV": 0.77}, "shares_at_the_fermi_level_percent": {"W 5d": 48, "Ru 4d": 40, "the rest": 11}, "states_at_the_fermi_level_per_eV_per_atom_of_its_element": {"W 5d": 0.39, "Ru 4d": 0.33, "Zn 3d": 0.003}}, "structure": {"origin_choice": 2, "cell": {"a": 3.106, "c": 8.957}, "sites": [["W", "2c", 0.25, 0.25, 0.0931], ["Ru", "2c", 0.25, 0.25, 0.7489], ["Zn", "2c", 0.25, 0.25, 0.4254]], "relaxed_in": "r²SCAN", "starting_structure": "a calculated one from the Alexandria database"}, "ground_state": {"method": "r²SCAN", "program": "our DFT code", "energy_above_hull_meV_per_atom": 66, "magnetic_order": "none"}, "notes_on_the_results": {"notes": ["Within 1.5 eV of the Fermi level the density of states, per eV and atom and averaged over about 0.1 eV, is highest (1.31) at +0.65 eV. Within 1.5 eV of the Fermi level it is lowest (0.21) at +0.15 eV."]}, "run_times": {"this_property": ["Our DFT code, r²SCAN single point with density of states (6 atoms, 484 k-points, 3,528-point k-mesh for the density of states): 31 s on 4 vCPUs (AMD EPYC)."]}}